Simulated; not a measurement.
{"material": "amorphous SiO₂/largely crystalline HfO₂ with an oxide layer of 50% Al and 50% B", "family": "dipole layers between amorphous silica and largely crystalline hafnia", "design": {"dopant": "Al", "codopant": "B", "share": 50}, "added_cations_1e14_per_cm2": {"Al": 3.63, "B": 3.63}, "method": "Learned potentials made this structure. NEP89 quenched the two films, and PET-MAD relaxed them, and then, with every mass set to 25 u, melted the middle of the stack at 5000 K, held it at 3200 K for 4.5 ps, cooled it to 1400 K in 9 ps and then to 100 K, and relaxed it. r²SCAN at 500 eV (PAW, Γ point, dipole correction) then relaxed it for up to 12 steps, towards 0.12 eV/Å. Atoms tagged 0 stayed where the potentials put them, and those tagged 2 moved as one body. The undoped stacks' and crystalline oxides' values were calculated beforehand in the DFT code, with the same PAW files. A threshold shift is the vacuum step of a blank, which is the same stack with a layer of HfO₂, less this stack's.", "check_against_measurements": "This method missed its check: for six elements, differences between mean shifts were 0.32 V off, where 0.25 was allowed and predicting no change gives 0.44. That supports a large change's direction, and not its size. The other quantities are unchecked. Measured with Al alone, in other stacks: +40 mV for each 10¹⁴/cm² (Suarez-Segovia et al., IEEE Electron Device Letters), and +0.12 V for 0.56 nm of its oxide (Zheng et al., IEEE Transactions on Electron Devices, 2022). No measured shift was compared for B.", "limits": "There is no silicon channel, gate metal or fixed charge, and the layer was put at the interface by hand. The potentials have no explicit long-range electrostatics. PET-MAD's energies favour large dipoles more than r²SCAN's do, so it probably exaggerates differences between layers. The slab's free faces can set its gap. The melt's height is fixed by an assumed volume for each oxide, which the added thickness mostly repeats.", "note": "This is one small glass. Its step scatters from glass to glass by 0.6 to 1.2 V, depending on the layer, so only the mean of many is a prediction. A state's shares are as the DFT code divides it among the atoms, and another division would give other shares.", "zero_of_the_shifts": "The blank only adds HfO₂ to HfO₂, which should shift nothing, yet its vacuum step lies 0.26 ± 0.05 V from that of the stack with no layer, for an unknown cause. So the zero of these shifts is unsure by about that much, and those from the blank were mostly more negative than the measured ones.", "threshold_shift_of_all_cells_V": {"mean": 0.003, "standard_error": 0.094, "cells": 128, "mean_from_the_stack_with_no_layer": 0.268}, "r2SCAN": {"vacuum_step_hafnia_less_silica_eV": -2.245, "slab_gap_eV": 3.532, "highest_filled_state_shares": {"O": 0.95, "Si": 0.01, "Hf": 0.01, "B": 0.0, "Al": 0.04}, "lowest_empty_state_shares": {"O": 0.4, "Si": 0.0, "Hf": 0.59, "B": 0.0, "Al": 0.0}, "threshold_shift_V": 0.627, "largest_force_left_eV_per_angstrom": 0.085, "dopants": {"Al": {"effective_coordination_number": 3.86, "oxygen_bond_angstrom": 1.779, "share_of_its_oxygens_on_Si": 0.43, "share_of_its_oxygens_on_Hf": 0.5}, "B": {"effective_coordination_number": 2.95, "oxygen_bond_angstrom": 1.371, "share_of_its_oxygens_on_Si": 0.0, "share_of_its_oxygens_on_Hf": 0.92}}, "Si_O_Si_bridges": 43, "oxygens_on_one_Si": 10, "O_O_bonds": 0}, "structure_from_the_learned_potentials": {"cell_angstrom": [10.5, 10.5, 29.0], "elements": "O O O O O O Si Si O Si Si O Si Si O O O Si O O O O O Si O Si O O O O O O Si O O Si Si Si O Si O O O O Si O O O Si O O Si Si Si O Si O O O Si O Si O O O Si O O O Si O O O Hf O Hf O O Hf O O O O O Hf Hf O O O O O O Hf O Hf O O O O Hf O O O O O O Hf Hf Hf Hf O O Hf O O O Hf Hf O O O Hf O O O Hf Hf Hf O Hf O O O Hf Hf O O Hf O O O O O Hf O B O Al B O Al Al O Al O O O O O O O B B O", "tags": "01001011010111000000111110000110010111011001010100001110001000111111111121122112221212221211211211112221111212112222212221212222212112111211211111111111111111111111", "positions_angstrom": [[6.141, 8.973, 7.577], [10.11, 3.428, 12.452], [9.391, 1.949, 9.336], [10.166, 5.298, 6.53], [0.775, 7.799, 10.199], [6.963, 2.756, 8.689], [8.329, 3.189, 9.472], [0.607, 8.705, 13.975], [1.742, 6.793, 5.758], [4.569, 8.705, 10.714], [8.683, 5.002, 7.137], [9.18, 0.351, 11.359], [8.496, 3.105, 12.584], [3.503, 9.805, 13.436], [5.403, 3.307, 6.731], [3.148, 7.397, 7.935], [1.824, 9.548, 8.26], [3.17, 6.574, 6.531], [3.683, 3.306, 8.709], [4.172, 9.455, 9.326], [6.159, 8.693, 11.104], [8.574, 1.668, 13.415], [8.712, 7.611, 11.212], [3.358, 3.438, 10.349], [4.203, 7.148, 10.445], [0.199, 6.823, 6.281], [8.494, 9.266, 6.853], [4.538, 7.1, 5.802], [6.724, 8.22, 5.281], [3.864, 2.261, 11.374], [1.815, 4.705, 12.931], [7.877, 6.436, 6.915], [0.592, 8.653, 8.847], [1.744, 3.648, 10.59], [10.077, 9.801, 9.33], [9.061, 0.418, 9.778], [10.288, 7.182, 11.336], [7.035, 6.683, 14.717], [7.638, 0.006, 9.091], [7.13, 7.46, 11.622], [3.501, 10.385, 16.395], [3.407, 5.007, 6.782], [8.854, 4.558, 8.71], [10.479, 5.592, 11.178], [5.357, 8.448, 6.22], [7.437, 3.951, 13.408], [4.016, 9.436, 6.562], [5.771, 1.361, 13.136], [8.147, 7.855, 6.071], [7.968, 3.675, 6.451], [6.979, 1.038, 6.743], [7.304, 10.127, 7.564], [4.335, 2.024, 12.927], [5.122, 5.841, 10.172], [7.683, 9.714, 13.159], [4.506, 4.257, 7.698], [0.11, 7.644, 7.683], [5.345, 5.358, 8.611], [6.889, 7.194, 13.189], [3.329, 9.028, 8.01], [9.567, 7.525, 5.303], [6.842, 2.643, 7.079], [7.977, 3.241, 11.036], [10.249, 10.063, 13.706], [3.644, 9.376, 11.866], [8.939, 0.151, 12.926], [4.26, 4.678, 10.876], [5.427, 10.474, 17.87], [6.581, 6.144, 10.795], [0.783, 4.316, 11.756], [0.354, 7.66, 12.77], [3.244, 0.954, 13.587], [10.369, 3.622, 23.717], [3.079, 7.227, 16.981], [2.009, 5.701, 17.918], [10.367, 10.313, 22.191], [5.118, 9.194, 21.904], [4.554, 5.869, 17.821], [1.665, 6.737, 19.615], [5.117, 6.472, 21.705], [5.118, 3.943, 21.895], [6.865, 3.623, 23.714], [1.111, 0.801, 17.683], [8.617, 9.198, 21.899], [5.028, 1.154, 19.515], [6.867, 5.061, 22.185], [10.37, 6.429, 23.657], [10.365, 1.179, 23.668], [10.434, 10.482, 19.876], [1.616, 9.193, 21.9], [0.084, 5.025, 20.003], [1.439, 8.224, 17.956], [1.616, 7.72, 23.288], [10.373, 7.731, 19.91], [2.572, 4.436, 14.682], [8.618, 3.948, 21.902], [8.22, 0.81, 17.664], [10.258, 2.581, 19.846], [7.614, 3.034, 19.371], [7.184, 9.335, 17.167], [5.125, 1.222, 21.707], [8.617, 6.475, 21.702], [3.364, 8.869, 23.719], [6.865, 0.321, 20.063], [3.336, 0.211, 20.107], [2.819, 6.262, 15.324], [5.064, 6.745, 19.563], [1.617, 2.474, 23.293], [8.562, 6.949, 19.366], [5.117, 7.722, 23.291], [3.401, 5.25, 20.118], [0.485, 4.516, 15.528], [10.37, 5.059, 22.185], [3.368, 6.426, 23.661], [1.622, 6.47, 21.703], [10.366, 8.87, 23.716], [3.367, 10.307, 22.19], [9.973, 6.216, 16.015], [6.867, 6.429, 23.66], [6.868, 8.871, 23.717], [8.618, 1.228, 21.708], [1.635, 1.343, 19.514], [1.619, 3.941, 21.899], [9.119, 6.007, 17.79], [3.369, 3.62, 23.716], [3.368, 5.059, 22.186], [8.616, 7.725, 23.287], [5.119, 2.475, 23.29], [3.37, 1.178, 23.66], [8.59, 1.338, 19.53], [1.613, 1.221, 21.71], [6.735, 7.786, 19.086], [3.404, 7.771, 19.509], [6.868, 10.313, 22.192], [2.464, 1.537, 16.448], [1.227, 2.41, 15.086], [8.534, 6.015, 14.832], [8.618, 2.475, 23.294], [4.88, 9.44, 14.168], [3.404, 1.934, 18.361], [6.872, 1.18, 23.668], [2.181, 9.114, 14.084], [4.715, 8.461, 17.03], [3.477, 4.148, 18.328], [4.347, 3.42, 13.88], [4.483, 9.795, 17.077], [5.907, 5.579, 15.026], [6.328, 10.403, 13.978], [6.563, 3.85, 19.444], [8.92, 8.738, 18.114], [6.156, 3.884, 14.598], [0.062, 9.088, 18.692], [3.189, 3.486, 16.429], [7.888, 1.764, 16.105], [0.224, 7.93, 15.358], [6.564, 2.841, 15.913], [7.13, 0.154, 15.585], [5.31, 3.292, 19.185], [6.713, 5.172, 19.903], [9.444, 2.653, 15.924], [1.666, 3.419, 19.119], [0.43, 3.757, 19.635], [0.105, 3.13, 15.503], [7.143, 7.898, 15.839]]}, "structure_after_r2SCAN": {"cell_angstrom": [10.5, 10.5, 29.0], "elements": "O O O O O O Si Si O Si Si O Si Si O O O Si O O O O O Si O Si O O O O O O Si O O Si Si Si O Si O O O O Si O O O Si O O Si Si Si O Si O O O Si O Si O O O Si O O O Si O O O Hf O Hf O O Hf O O O O O Hf Hf O O O O O O Hf O Hf O O O O Hf O O O O O O Hf Hf Hf Hf O O Hf O O O Hf Hf O O O Hf O O O Hf Hf Hf O Hf O O O Hf Hf O O Hf O O O O O Hf O B O Al B O Al Al O Al O O O O O O O B B O", "tags": "01001011010111000000111110000110010111011001010100001110001000111111111121122112221212221211211211112221111212112222212221212222212112111211211111111111111111111111", "positions_angstrom": [[6.141, 8.973, 7.577], [10.184, 3.4, 12.404], [9.391, 1.949, 9.336], [10.166, 5.298, 6.53], [0.812, 7.8, 10.19], [6.963, 2.756, 8.689], [8.334, 3.187, 9.457], [0.703, 8.745, 13.913], [1.742, 6.793, 5.758], [4.622, 8.724, 10.693], [8.683, 5.002, 7.137], [9.247, 0.407, 11.346], [8.572, 3.11, 12.552], [3.614, 9.867, 13.422], [5.403, 3.307, 6.731], [3.148, 7.397, 7.935], [1.824, 9.548, 8.26], [3.17, 6.574, 6.531], [3.683, 3.306, 8.709], [4.172, 9.455, 9.326], [6.218, 8.705, 11.034], [8.628, 1.679, 13.429], [8.751, 7.616, 11.177], [3.358, 3.44, 10.326], [4.234, 7.163, 10.48], [0.199, 6.823, 6.281], [8.494, 9.266, 6.853], [4.538, 7.1, 5.802], [6.724, 8.22, 5.281], [3.837, 2.258, 11.366], [1.88, 4.774, 12.787], [7.877, 6.436, 6.915], [0.592, 8.653, 8.847], [1.74, 3.639, 10.516], [10.077, 9.801, 9.33], [9.065, 0.421, 9.765], [10.318, 7.184, 11.312], [7.153, 6.761, 14.653], [7.638, 0.006, 9.091], [7.167, 7.464, 11.563], [3.536, 10.362, 16.383], [3.407, 5.007, 6.782], [8.854, 4.558, 8.71], [10.466, 5.592, 11.153], [5.357, 8.448, 6.22], [7.563, 4.006, 13.376], [4.016, 9.436, 6.562], [5.842, 1.338, 12.983], [8.147, 7.855, 6.071], [7.968, 3.675, 6.451], [6.979, 1.038, 6.743], [7.304, 10.127, 7.564], [4.435, 2.076, 12.871], [5.131, 5.843, 10.166], [7.771, 9.706, 13.087], [4.506, 4.257, 7.698], [0.11, 7.644, 7.683], [5.345, 5.358, 8.611], [6.908, 7.236, 13.129], [3.329, 9.028, 8.01], [9.567, 7.525, 5.303], [6.842, 2.643, 7.079], [8.003, 3.237, 11.027], [10.329, 10.092, 13.68], [3.757, 9.473, 11.857], [9.013, 0.168, 12.9], [4.26, 4.678, 10.867], [5.571, 10.754, 17.677], [6.6, 6.135, 10.777], [0.808, 4.321, 11.678], [0.409, 7.683, 12.736], [3.385, 1.03, 13.69], [10.54, 3.969, 23.444], [3.194, 7.581, 16.645], [2.148, 6.064, 17.601], [10.538, 10.659, 21.919], [5.289, 9.541, 21.632], [4.654, 6.183, 17.535], [1.857, 7.083, 19.35], [5.288, 6.819, 21.433], [5.289, 4.289, 21.623], [7.037, 3.97, 23.442], [1.297, 1.098, 17.401], [8.788, 9.544, 21.626], [5.203, 1.504, 19.249], [7.038, 5.408, 21.913], [10.541, 6.775, 23.384], [10.536, 1.526, 23.396], [10.602, 10.797, 19.604], [1.788, 9.539, 21.627], [0.276, 5.344, 19.75], [1.641, 8.572, 17.76], [1.788, 8.067, 23.016], [10.557, 8.046, 19.679], [2.772, 4.686, 14.478], [8.789, 4.294, 21.63], [8.408, 1.009, 17.448], [10.427, 2.907, 19.556], [7.738, 3.338, 19.097], [7.308, 9.474, 17.031], [5.296, 1.568, 21.435], [8.788, 6.822, 21.43], [3.536, 9.215, 23.446], [7.035, 0.646, 19.816], [3.516, 0.562, 19.85], [3.044, 6.522, 15.024], [5.206, 7.096, 19.244], [1.788, 2.82, 23.021], [8.756, 7.23, 19.164], [5.288, 8.068, 23.019], [3.561, 5.582, 19.83], [0.703, 4.631, 15.358], [10.541, 5.406, 21.913], [3.539, 6.772, 23.388], [1.793, 6.816, 21.43], [10.537, 9.216, 23.443], [3.538, 10.653, 21.918], [10.115, 6.259, 15.892], [7.038, 6.776, 23.387], [7.039, 9.217, 23.445], [8.79, 1.574, 21.435], [1.811, 1.659, 19.218], [1.79, 4.287, 21.626], [9.246, 6.172, 17.641], [3.54, 3.967, 23.443], [3.54, 5.405, 21.913], [8.788, 8.072, 23.015], [5.29, 2.822, 23.017], [3.541, 1.525, 23.388], [8.751, 1.662, 19.26], [1.785, 1.567, 21.438], [6.942, 8.116, 18.917], [3.568, 8.122, 19.394], [7.039, 10.659, 21.92], [2.702, 1.686, 16.148], [1.336, 2.472, 14.907], [8.67, 6.128, 14.706], [8.789, 2.821, 23.022], [4.97, 9.468, 14.17], [3.581, 2.213, 18.072], [7.043, 1.527, 23.395], [2.276, 9.177, 14.029], [4.973, 8.636, 17.054], [3.627, 4.462, 18.036], [4.51, 3.501, 13.752], [4.632, 9.96, 17.032], [6.049, 5.641, 14.996], [6.418, 10.421, 13.884], [6.704, 4.183, 19.17], [9.108, 8.947, 17.856], [6.263, 3.968, 14.526], [0.221, 9.387, 18.442], [3.3, 3.708, 16.174], [8.047, 1.883, 15.868], [0.408, 7.976, 15.317], [6.655, 2.895, 15.805], [7.245, 0.259, 15.437], [5.443, 3.64, 18.911], [6.859, 5.495, 19.635], [9.566, 2.864, 15.725], [1.854, 3.744, 18.864], [0.613, 4.077, 19.376], [0.269, 3.252, 15.317], [7.26, 7.992, 15.739]]}, "run_times": ["melt and quench of 2 cells with the learned potential PET-MAD, 64 runs (164 atoms): 2,103 to 6,297 s each on 4 vCPUs (AMD EPYC, Intel Xeon).", "r²SCAN relaxation, 128 runs (164 atoms): 118 to 925 s each on 16 vCPUs (AMD EPYC, Intel Xeon).", "HSE06 single point, 4 runs (164 atoms): 369 to 558 s each on 16 vCPUs (AMD EPYC)."]}